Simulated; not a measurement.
{"formula": "AgIn2", "space_group": "I4/mcm", "property": "optical response and colour of a metal", "method": {"name": "r²SCAN", "program": "dft", "known_error": "In our tests on 21 metals, its reflectance near 633 nm missed the measured one by 4 percentage points in the median, but by 19 to 28 in copper, TiN and AuAl₂, and in an earlier test by 38 in VN."}, "notes": ["The spectrum is that of independent particles, without local fields or spin–orbit coupling. The free electrons' damping isn't calculated, but taken as 0.1 eV. The transitions between bands are smeared by 0.1 eV, and their lifetimes, which would smooth peaks and dips, are left out.", "A reflectance is a flat surface's at normal incidence, and the colour is that of its mirror reflection in daylight. They and ε are means over polarisations. The film is free-standing and has that mean ε, and the sunlight is AM1.5G. The sphere is far smaller than the wavelength, and a value for a range is a mean over photon energy.", "r²SCAN puts the filled d bands of Ag too high, so any transitions from them begin too low, in a true metal by some tenths of an eV.", "The lowest plasmon is taken as the first energy at which ε₁ rises through zero with an ε₂ under 2, or under 5 if that zero is sharp. The strongest peak of energy loss can lie far higher. Over 8 eV ε₁ often grazes zero, so the plasmon can be many eV wide, and another zero could have counted. Its energy hasn't been tested against measurement.", "The remaining notes are on the crystal's structure and ground state.", "A real form can lie above another if it is made at high pressure or temperature. DFT can also misrank two forms, as r²SCAN puts rutile above anatase, and hcp Co above bcc."], "structure": {"cell": {"a": 6.896, "c": 5.656}, "sites": [["Ag", "4a", 0, 0, 0.25], ["In", "8h", 0.1548, 0.6548, 0]], "relaxed_in": "r²SCAN", "starting_structure": "a measured one from the Crystallography Open Database"}, "values": {"unscreened_plasma_energy_of_free_electrons_eV": 8.15, "least_unscreened_plasma_energy_over_polarisations_eV": 7.97, "polarisation_of_plasmon_and_onset": "none, as they are those of the mean ε", "lowest_plasmon_eV": 10.47, "interband_onset_eV": null, "reflectance_percent": {"450 nm": 80, "550 nm": 84, "633 nm": 84, "650 nm": 83}, "permittivity_at_633_nm": {"ε1": -31, "ε2": 20}, "interband_ε2": {"0.5 eV": 90, "0.75 eV": 64, "1 eV": 50, "1.25 eV": 35, "1.5 eV": 32, "2 eV": 18, "3 eV": 6.8, "5 eV": 2.0}, "plasmonic_quality_−ε1/ε2_at_633_nm": 1.5, "colour_CIELAB": {"L*": 93, "a*": -1, "b*": 2, "C*": 2}, "sunlight_absorbed_by_an_opaque_piece_percent": 16, "daylight_through_a_10_nm_film_percent": 18, "width_of_hyperbolic_range_eV": 0.0, "absorption_of_a_small_sphere_in_water_um2_per_um3": {"400 to 700 nm": 8.0, "700 to 1350 nm": 1.8}, "mean_interband_ε2_from_800_to_2500_nm": 51}, "ground_state": {"method": "r²SCAN", "program": "dft", "energy_above_hull_meV_per_atom": 19, "magnetic_order": "none"}, "notes_on_the_results": {"notes": ["The free electrons' plasma energy is 8.15 eV (8.2 across c and 8.0 along c). With the transitions between bands, the lowest plasmon lies at 10.47 eV, where the mean ε₁ rises through zero and ε₂, with the free electrons' part, is 0.76.", "The mean ε₂ of the transitions between bands is already over 1 at 0.3 eV, the lowest energy that is looked at, so no onset is given. A clear window, in which it stays under 1 just above the plasmon, is looked for only where the plasmon lies under 5 eV.", "At 633 nm, depending on the polarisation, it reflects 83% across c and 85% along c, a contrast of 2 points.", "The absorption of a small sphere of it in water has no strong, clear peak between 0.5 and 5 eV, but rises to 213 μm² per μm³ by 5 eV. The sphere's plasmon needs ε₁ near −3.5 and a small ε₂.", "The remaining notes are on the crystal's structure and ground state.", "The crystal lies 19 meV per atom above another structure of this formula, one built by analogy with a form of AuIn₂, in space group Fm-3m."]}, "run_times": {"this_property": ["r²SCAN single point with independent-particle optics (6 atoms, 8×8×8 k-mesh, 39 empty bands): 7.2 min on 4 vCPUs (AMD EPYC)."]}}